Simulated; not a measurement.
{"formula": "DyNiGe2", "space_group": "Cmcm", "property": "plasma frequency and Fermi velocity", "method": {"name": "r²SCAN", "program": "Our DFT code and BoltzTraP2 26.3.1", "known_error": "In our tests on 28 metals, its plasma frequencies missed the measured ones by 13% in the median and were mostly too high, most of all in the magnets Fe and FeSn, at 1.7 and 2.6 times the measured."}, "notes": ["BoltzTraP2 interpolated the bands from 654 irreducible k-points. The sums over the Fermi surface are at 300 K, without spin–orbit coupling. The plasma frequency is Drude's, unscreened. All electrons are taken to have one mean free path λ, which isn't calculated. Correlations that make electrons heavier are left out.", "The remaining notes are on the crystal's structure and ground state.", "Dy is calculated as trivalent, with its 4f electrons held in the core, so their moment and levels are left out. Its PAW file is pslibrary's, regenerated with an added f projector that was set by agreement with VASP."], "values": {"plasma_frequency_eV": 4.56, "rms_fermi_velocity_1e5_m_per_s": 5.89, "resistivity_times_mean_free_path_1e-16_ohm_m2": 15.2, "lowest_plasma_frequency_eV": 3.54, "highest_plasma_frequency_eV": 5.07, "resistivity_times_mean_free_path_along_best_axis_1e-16_ohm_m2": 12.8, "resistivity_times_mean_free_path_along_worst_axis_1e-16_ohm_m2": 23.6}, "structure": {"cell": {"a": 4.074, "b": 16.634, "c": 4.119}, "sites": [["Dy", "4c", 0, 0.1083, 0.25], ["Ni", "4c", 0, 0.3214, 0.25], ["Ge", "4c", 0, 0.4584, 0.25], ["Ge", "4c", 0, 0.749, 0.25]], "relaxed_in": "r²SCAN", "starting_structure": "a calculated one from the Materials Project"}, "ground_state": {"method": "r²SCAN", "program": "our DFT code", "energy_above_hull_meV_per_atom": 0, "magnetic_order_without_4f_moments": "none"}, "notes_on_the_results": {"notes": ["The plasma frequency is 5.07 eV along a, 4.92 along c and 3.54 along b, with a root mean square of 4.56.", "The resistivity times λ is 12.8 × 10⁻¹⁶ Ω m² along a, 13.0 along c and 23.6 along b, with a harmonic mean of 15.2."]}, "run_times": {"this_property": ["Our DFT code, r²SCAN single point with band energies (8 atoms, 320 k-points, bands at 112 k-points): 17 s on 4 vCPUs (AMD EPYC).", "Our DFT code, r²SCAN single point with band energies, 4 runs (8 atoms, 320 k-points): from 8 s (bands at 265 k-points) to 14 s (bands at 654 k-points) on 16 vCPUs (AMD EPYC), summing to 41 s.", "BoltzTraP2, band interpolation and Boltzmann transport, 3 runs (8 atoms, 5 bands): from 5 s (112 irreducible k-points) to 9 s (654 irreducible k-points) on 4 vCPUs (AMD EPYC), summing to 19 s.", "Together these used 13 vCPU-minutes."]}}